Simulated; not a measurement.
{"formula": "Zr4In5Al2", "space_group": "P2/m", "property": "Bader charges", "method": {"name": "r²SCAN, with Bader's analysis of the density", "program": "our DFT code", "known_error": "In our tests on over 100 crystals, our DFT code's and VASP's mean charges of an element differed by 0.01 e in the median, and by about 0.3 e at most, in perchlorates, where our DFT code's match a calculation with all the electrons."}, "notes": ["Sites are numbered by element in the order of the structure's list, and are given only where an element's atoms differ by 0.05 e or more.", "A Bader charge is not an oxidation state: in a salt it's usually smaller, and in an alloy it also counts how the atoms share the space.", "Our own script averages the atoms' charges, and gives any maximum of the density on a bond between two like atoms of a non-metal or metalloid to those atoms.", "Electrons between the atoms, as in an electride, count as an atom's unless the density has a maximum there."], "caution": "The crystal's structure or ground state is in some doubt; see the notes after the results.", "structure": {"cell": {"a": 7.573, "b": 3.189, "c": 9.674, "beta": 94.37}, "sites": [["Zr", "2m", 0.2352, 0, 0.5554], ["Zr", "2m", 0.3294, 0, 0.1236], ["In", "1b", 0, 0.5, 0], ["In", "2n", 0.0626, 0.5, 0.3061], ["In", "2n", 0.3187, 0.5, 0.8402], ["Al", "2n", 0.4399, 0.5, 0.3691]], "relaxed_in": "r²SCAN", "starting_structure": "a calculated one from the Alexandria database"}, "values": {"mean_charges_e": {"Zr": 1.02, "In": -0.62, "Al": -0.49}, "charges_of_unlike_sites_e": {"In1": -0.45, "In2": -0.65, "In3": -0.67}, "mean_basin_volumes_Å3": {"Zr": 17.7, "In": 25.0, "Al": 18.8}}, "ground_state": {"method": "r²SCAN", "program": "our DFT code", "energy_above_hull_meV_per_atom": 45, "magnetic_order": "ferromagnetic", "kind_of_order_is_decided_in_this_method": false}, "notes_on_the_results": {"notes": ["The remaining notes are on the crystal's structure and ground state.", "The magnetic order is undecided, since the lowest states are too close to rank with confidence. DFT often gives a metal weak moments that the real one lacks, so this one's may not be real."]}, "run_times": {"this_property": ["Our DFT code, r²SCAN single point with Bader charges (11 atoms, 400 k-points, spin-polarised): 66 s on 16 vCPUs (AMD EPYC)."]}}